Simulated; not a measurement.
{"formula": "Tl2Cd2(SO4)3", "space_group": "P2_13", "property": "the elastic constants, and the bulk, shear and Young's moduli", "method": {"name": "small strains, starting from the crystal as relaxed in r²SCAN", "program": "our DFT code", "run_in": "r²SCAN", "as_run": ["Our DFT code strained the relaxed crystal, in r²SCAN."], "in_general": "The cell is strained slightly along each independent direction, its atoms are relaxed, and the elastic constants are read from the stresses, in the ground state's own method and magnetic order. The moduli are Hill's means for a dense polycrystal at 0 K. They say how a perfect crystal gives at first, and nothing of when it yields or breaks. Our DFT code, VASP or ABINIT gives the forces and stresses, and our own scripts fit the constants to them. Outside our DFT code they also relax the atoms, and they correct VASP's stress for its cutoff."}, "notes": ["Our DFT code strained the relaxed crystal, in r²SCAN."], "caution": "Some of these results are doubtful; see the notes after them.", "values": {"bulk_modulus_in_GPa": null, "shear_modulus_in_GPa": null, "Young's_modulus_in_GPa": null}, "structure": {"cell": {"a": 10.408}, "sites": [["Tl", "4a", 0.0537, 0.0537, 0.0537], ["Tl", "4a", 0.8185, 0.8185, 0.8185], ["Cd", "4a", 0.3312, 0.3312, 0.3312], ["Cd", "4a", 0.5866, 0.5866, 0.5866], ["S", "12b", 0.0132, 0.2255, 0.3758], ["O", "12b", 0.0046, 0.5922, 0.1727], ["O", "12b", 0.0093, 0.068, 0.7472], ["O", "12b", 0.0274, 0.8168, 0.2245], ["O", "12b", 0.088, 0.8511, 0.7464]], "relaxed_in": "r²SCAN", "starting_structure": "a measured one from the Crystallography Open Database"}, "notes_on_the_results": {"notes": ["Stiffness: a strain of about 1% moves atoms by up to 0.62 Å, too far for the stresses to be taken as linear in it, so there are no reliable elastic constants. The crystal is very soft along that motion, or unstable. Atoms of the site O1 move furthest, one of them roughly along a, under the strain ε₂ = +1%, ε₅ = −1.5%.", "A linear fit to the stresses all the same gives, in GPa, C₁₁ = 75.3, C₁₂ = 58.1, C₄₄ = 20.6 (atoms relaxed under strains of about 1%). Hill's mean of those gives a bulk modulus of 63.8 GPa and a shear modulus of 14.5 GPa. These numbers may be far off, and don't count as results."]}, "run_times": {"this_calculation": ["Our DFT code, r²SCAN relaxation in a fixed cell for the elastic constants (76 atoms, 3×3×3 k-mesh, 29 steps): 27 min on 16 vCPUs (AMD EPYC).", "Our DFT code, r²SCAN relaxation in a fixed cell for the elastic constants, unconverged (76 atoms, 3×3×3 k-mesh, 30 steps): 40 min on 16 vCPUs (AMD EPYC).", "Our DFT code, r²SCAN single point for the elastic constants (76 atoms, 3×3×3 k-mesh): 68 s on 16 vCPUs (AMD EPYC).", "Together these used 18 vCPU-hours."]}}